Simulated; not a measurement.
{"formula": "KCeCdCl6", "space_group": "P-31c", "property": "orbital make-up of the electronic states", "method": {"name": "r²SCAN+U (U = 1 eV on Ce), with Löwdin's projections of the states", "program": "dft", "known_error": "We haven't tested it with a U on an f shell, and without a U another choice of orbitals often changes a share by 10 to 60% of itself, and typically moves a centre by 0.1 eV, or by 0.3 for an early metal's d and 0.7 for a metal's p."}, "notes": ["The DFT code projects the states on free atoms' orbitals, made orthogonal by Löwdin's method, and our own script averages over energy, so counts and shares are approximate.", "A shell's centre is the mean energy of the middle 80% of its filled states, over all its element's atoms, and its marks are the means around their 10% and 90% points. Its count includes its share of the bonds, so a formally empty shell has one too.", "In our tests against measurement (in arXiv:1505.05245 and arXiv:2007.11150), r²SCAN put the d states of Zn and Cd 1.6 to 3.2 eV too high.", "Energies are from the valence-band top, and states are counted down to −12 eV, or −17 for K 3p, Ce 5d, Cd 4d and Cl 3p. A shell may have gaps between its marks, so its centre is a mean and needn't be a level. Weight in a distant band can pull a mark far out, and the centre too.", "The U lowers the filled states of the shell that it acts on and raises the empty ones, so these figures depend on its size.", "The shares of the highest filled and the lowest empty state are means over any states that are degenerate with them. Those within 0.3 eV can differ, since a flatter band nearby can outweigh that state.", "The rest of the states lies in shells that aren't named, such as most elements' outer s, or in no orbital, as between the atoms. Most metals' empty p shells aren't projected on, so their neighbours' counts and shares take in part of that weight.", "The d shell of Ce is wide enough to take in part of the neighbours' states, so its weight in the filled states can be too high.", "These states are calculated without spin–orbit coupling, which would split Ce 4f.", "The remaining notes are on the crystal's structure and ground state.", "In our tests on UO₂, CeO₂ and CeF₃, the gap in r²SCAN+U was about 1 to 3 eV too narrow (against the measured gaps in Chen and Kaltsoyannis, J. Phys. Chem. C 126, 11426, 2022; Lukens et al., Chemical Science, 2023; and Itoh et al., Journal of Luminescence, 2009).", "r²SCAN+U can choose the wrong magnetic order, or give one to a crystal that really has none."], "caution": "The crystal's structure or ground state is in some doubt; see the notes after the results.", "values": {"filled_shells": {"K 3p": {"electrons_per_atom": 6.0, "centre_eV": -12.97, "lower_mark_eV": -13.0, "upper_mark_eV": -12.9}, "Ce 5d": {"electrons_per_atom": 1.5, "centre_eV": null, "lower_mark_eV": null, "upper_mark_eV": -2.7}, "Ce 4f": {"electrons_per_atom": 1.2, "centre_eV": -0.22, "lower_mark_eV": -2.4, "upper_mark_eV": 0.0}, "Cd 4d": {"electrons_per_atom": 10.0, "centre_eV": -8.13, "lower_mark_eV": -8.2, "upper_mark_eV": -7.8}, "Cl 3p": {"electrons_per_atom": 5.6, "centre_eV": -2.9, "lower_mark_eV": -4.1, "upper_mark_eV": -2.2}}, "shares_within_0.3_eV_of_the_valence_band_top_percent": {"Ce 4f": 100}, "shares_within_0.3_eV_of_the_conduction_band_bottom_percent": {"Ce 4f": 96, "Cl 3p": 3, "the rest": 1}, "shares_of_the_highest_filled_state_percent": {"Ce 4f": 100}, "shares_of_the_lowest_empty_state_percent": {"Ce 4f": 96, "Cl 3p": 2, "Ce 5d": 1, "the rest": 2}, "other_spins_edge_below_the_valence_band_top_eV": 2.07, "other_spins_edge_above_the_conduction_band_bottom_eV": 0.69, "top_and_bottom_have_opposite_spins": false}, "structure": {"cell": {"a": 7.031, "c": 13.462}, "sites": [["K", "2b", 0, 0, 0], ["Ce", "2c", "1/3", "2/3", 0.25], ["Cd", "2d", "2/3", "1/3", 0.25], ["Cl", "12i", 0.0142, 0.3718, 0.6366]], "relaxed_in": "r²SCAN+U (U = 1 eV on Ce)", "starting_structure": "a calculated one from the Alexandria database"}, "ground_state": {"method": "r²SCAN+U", "program": "dft", "energy_above_hull_meV_per_atom": 37, "magnetic_order": "ferromagnetic", "kind_of_order_is_decided_in_this_method": false}, "notes_on_the_results": {"notes": ["Part of Ce 5d lies far down, among the s bands, which pull its lower mark down to −15.2 eV, and can pull its centre too, which comes out at −5.12 eV, so neither is given as a value.", "The highest energy at which K 3p holds most of the states is −12.94 eV, and the next band begins 4.70 eV above that.", "The remaining notes are on the crystal's structure and ground state.", "The magnetic order is undecided, since the lowest states are too close to rank with confidence. The spins lie 7.0 Å or more apart and hardly couple, so they would be paramagnetic at all but the lowest temperatures.", "The electrons with a U may settle in several states, and this is the lowest that a search found in this cell."]}, "run_times": {"this_property": ["r²SCAN+U single point with density of states (18 atoms, 48 k-points, 405-point k-mesh for the density of states, spin-polarised): 1.7 min on 16 vCPUs (Intel Xeon)."]}}